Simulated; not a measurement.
{"material": "amorphous As₃₀Se₄₅Te₂₅", "family": "infrared chalcogenide glasses", "design": {"base": "Se", "second": "As", "second_percent": 30, "third": "Te", "third_percent": 25, "fourth": null, "fourth_percent": 0}, "nominal_atomic_percent": {"As": 30.0, "Se": 45.0, "Te": 25.0}, "method": "One cell of this glass, which learned potentials quenched from the melt and DFT then relaxed. One cell's values scatter about the glass's. The melts were cooled under a load, which was chosen to bring six trial glasses near their measured densities. So fast a quench leaves more disorder than a real glass has, and the composition may really crystallise or unmix. VASP then calculated the cells in r²SCAN+rVV10 at one k-point, without spin. A cell counts as relaxed if no force is over 0.15 eV/Å. A learned potential proposes how the ions follow a strain or a field, and directions in which it slides are pinned. That can leave one cell's modulus a fifth too high. The moduli are Voigt's averages, an upper bound. Neighbours are counted within 0.4 Å of the sum of their covalent radii but not across four-membered rings, and their means are over the atoms. The mean bond length averages each kind of bond's median. The formation energy is from the elements' crystals and molecules, whose runs had their own cutoff and k-meshes, with no correction. The electrons' responses are plain r²SCAN's. The spectrum is of independent electrons on a finer mesh, with the empty bands raised by HSE06's shift. Tauc's line is fitted where α is 100,000 to 400,000 per cm. The index is at 1550 nm, from that spectrum alone. The index leaves out the defects' absorption, below the Tauc gap or under 0.25 eV in r²SCAN. A nearly gapless cell's index can be a fifth from the others'.", "check_against_measurements": {"summary": "Against measurements on chalcogenide films and glasses, this method's mean error, and its root-mean-square error in a change, were: density 3% low and 4% (32 cases, and 1 with no value); Young's modulus 14% low and 20% (32 cases); index 7% high and 11% (18 cases); dielectric constant κ 4% high and 24% (8 cases, and 2 with no value); Tauc gap 22% low and 29% (27 cases). Over amorphous materials of all sorts, they were 1% high and 2% for 50 bond lengths, and 1% high and 13% for 53 coordination numbers. Between like materials the Tauc gap did no better than predicting no change. There were too few cases to judge dielectric constant κ. No formation energy or thermal conductivity was compared.", "properties": {"density": {"bar": "met", "least_change_taken_as_resolved": "10%"}, "Young's modulus": {"bar": "missed, with an error in a change of 20%, against a bar of 13% and 44% for predicting no change", "least_change_taken_as_resolved": "22%"}, "refractive index": {"bar": "missed, with an error in a change of 11%, against a bar of 3.5% and 22% for predicting no change", "least_change_taken_as_resolved": "13%"}, "mean bond length": {"bar": "missed, with an error in a change of 2.7% among films, against a bar of 2% and 22% for predicting no change", "least_change_taken_as_resolved": "4%"}, "mean coordination number": {"bar": "missed, with an error in a change of 13% (15% among films), against a bar of 10% and 69% for predicting no change", "least_change_taken_as_resolved": "17%"}}, "failed": {"Tauc gap, between like materials": "an error in a change of 29%, against a bar of 9% and 24% for predicting no change"}}, "atoms_in_the_cell": {"As": 30, "Se": 45, "Te": 25}, "density_g_per_cm3": 4.761, "youngs_modulus_gpa": 14.553, "mean_coordination": 2.38, "mean_bond_length_angstrom": 2.525, "formation_energy_ev_per_atom": 0.025, "refractive_index": 3.311, "tauc_gap_ev": 1.15, "bulk_modulus_gpa": 12.706, "shear_modulus_gpa": 5.559, "hse06_gap_between_levels_at_gamma_ev": 0.406, "failures": ["It gave no response to a field. Its gap in r²SCAN is under 0.25 eV, which is too narrow for a finite field."], "structure_from_the_learned_potential": {"cubic_cell_side_angstrom": 14.556, "positions_angstrom": {"As": [[1.898, 12.856, 2.106], [1.385, 8.902, 9.986], [5.032, 8.767, 13.37], [14.368, 1.149, 8.371], [8.132, 8.954, 5.799], [9.257, 4.591, 10.533], [8.99, 11.693, 14.492], [11.51, 12.455, 9.874], [6.248, 1.527, 6.403], [11.182, 1.762, 10.935], [14.346, 0.192, 13.567], [0.238, 5.519, 10.719], [1.159, 9.093, 2.667], [6.992, 4.724, 7.632], [2.018, 11.777, 13.416], [6.768, 7.303, 10.453], [5.917, 10.672, 3.815], [8.652, 11.673, 8.462], [1.184, 12.668, 8.761], [11.281, 7.352, 10.673], [1.826, 6.839, 13.467], [0.838, 6.042, 1.065], [7.658, 8.649, 1.116], [5.604, 0.974, 14.315], [0.804, 14.549, 5.323], [10.949, 13.756, 6.191], [9.442, 0.411, 7.838], [3.278, 3.172, 14.102], [2.093, 2.309, 10.933], [13.869, 1.5, 2.388]], "Se": [[2.731, 6.69, 5.227], [2.126, 0.292, 8.3], [0.296, 11.839, 0.58], [13.748, 4.327, 0.536], [2.971, 4.868, 1.238], [3.068, 7.609, 3.106], [11.312, 1.8, 8.529], [1.71, 6.697, 9.174], [6.23, 7.059, 0.024], [8.248, 10.971, 4.453], [13.652, 13.351, 7.801], [1.494, 13.792, 12.155], [4.465, 7.502, 11.435], [9.909, 10.664, 10.295], [14.38, 8.551, 4.626], [6.037, 8.411, 4.691], [14.357, 2.061, 11.929], [9.599, 7.179, 9.077], [7.202, 9.88, 7.85], [1.262, 3.537, 9.075], [4.28, 13.847, 4.248], [5.272, 3.124, 8.016], [13.375, 11.282, 10.828], [1.127, 1.057, 0.812], [3.665, 12.603, 0.409], [6.389, 14.193, 7.895], [10.276, 5.813, 12.46], [8.58, 2.189, 6.497], [14.093, 1.888, 6.065], [10.17, 14.059, 3.984], [1.533, 11.477, 6.656], [13.843, 13.909, 3.535], [5.677, 3.377, 14.316], [10.471, 11.458, 6.868], [12.602, 5.585, 9.584], [11.415, 11.797, 0.023], [6.976, 4.975, 11.107], [8.565, 9.523, 13.584], [3.064, 4.26, 11.945], [2.834, 8.78, 14.468], [2.429, 10.923, 3.514], [6.065, 10.432, 1.425], [8.903, 2.245, 11.394], [14.489, 7.71, 12.211], [11.444, 13.984, 11.832]], "Te": [[2.844, 1.405, 4.322], [5.77, 12.599, 12.192], [7.181, 1.785, 2.631], [5.602, 6.897, 8.128], [13.913, 5.557, 6.895], [12.845, 10.48, 4.011], [6.382, 4.709, 5.035], [2.985, 9.659, 7.757], [8.53, 13.243, 12.31], [12.052, 7.678, 1.008], [8.178, 0.625, 0.198], [10.698, 9.123, 2.864], [4.361, 11.3, 9.54], [5.352, 0.697, 11.711], [10.063, 3.339, 2.572], [4.492, 12.825, 6.755], [13.549, 9.474, 9.007], [8.614, 5.647, 3.776], [7.581, 14.002, 4.045], [12.665, 4.196, 12.779], [11.292, 5.62, 5.793], [1.153, 4.696, 4.924], [11.722, 1.19, 0.97], [12.382, 9.693, 13.533], [12.236, 5.024, 3.26]]}}, "structure_relaxed_by_dft": {"cubic_cell_side_angstrom": 14.637, "positions_angstrom": {"As": [[1.924, 12.986, 2.032], [1.352, 9.036, 10.139], [4.978, 8.791, 13.299], [14.468, 1.123, 8.42], [8.005, 9.006, 5.997], [9.242, 4.67, 10.483], [8.864, 11.822, 14.369], [11.556, 12.556, 10.063], [6.458, 1.431, 6.451], [11.184, 1.784, 10.878], [14.393, 0.205, 13.667], [0.116, 5.548, 10.783], [1.126, 9.22, 2.666], [7.065, 4.633, 7.712], [1.746, 11.747, 13.452], [6.735, 7.348, 10.471], [5.952, 10.718, 3.802], [8.783, 11.676, 8.618], [1.324, 12.783, 8.919], [11.323, 7.315, 10.889], [1.71, 6.919, 13.356], [0.867, 6.087, 0.899], [7.713, 8.658, 0.934], [5.773, 0.983, 14.497], [0.934, 14.613, 5.373], [11.073, 13.631, 6.266], [9.555, 0.281, 7.872], [3.363, 3.169, 14.206], [2.053, 2.337, 11.0], [14.023, 1.516, 2.449]], "Se": [[2.715, 6.818, 5.261], [2.198, 0.331, 8.356], [0.156, 12.043, 0.653], [13.796, 4.404, 0.456], [2.959, 4.91, 1.205], [2.985, 7.677, 3.097], [11.556, 1.598, 8.515], [1.614, 6.795, 9.34], [6.261, 7.091, 14.45], [8.246, 10.984, 4.568], [13.829, 13.402, 7.974], [1.416, 13.86, 12.243], [4.399, 7.449, 11.395], [10.084, 10.637, 10.427], [14.363, 8.658, 4.576], [5.88, 8.567, 4.899], [14.38, 2.016, 11.971], [9.561, 7.304, 9.338], [7.141, 10.031, 8.049], [1.205, 3.652, 9.208], [4.389, 13.792, 4.407], [5.421, 2.944, 8.115], [13.478, 11.423, 10.996], [1.112, 1.188, 0.773], [3.541, 12.44, 0.239], [6.767, 14.141, 7.886], [10.325, 5.705, 12.555], [8.792, 2.1, 6.525], [14.266, 1.863, 6.079], [10.355, 13.945, 4.028], [1.794, 11.5, 6.862], [14.093, 13.977, 3.519], [5.746, 3.408, 14.518], [10.49, 11.338, 6.904], [12.597, 5.682, 9.594], [11.298, 11.963, 14.592], [6.968, 5.014, 11.122], [8.5, 9.628, 13.467], [3.078, 4.231, 12.043], [2.791, 8.796, 14.421], [2.325, 11.1, 3.552], [6.08, 10.37, 1.418], [8.863, 2.211, 11.057], [14.349, 7.782, 12.346], [11.457, 14.162, 11.942]], "Te": [[2.97, 1.303, 4.339], [5.679, 12.775, 12.258], [7.604, 1.791, 2.593], [5.691, 6.837, 8.075], [14.081, 5.699, 6.872], [12.769, 10.549, 3.949], [6.479, 4.546, 5.102], [3.091, 9.647, 8.043], [8.451, 13.344, 12.168], [11.87, 7.776, 0.897], [8.397, 0.661, 0.064], [10.59, 9.229, 2.804], [4.489, 11.422, 9.913], [5.254, 0.836, 11.931], [10.23, 3.515, 2.501], [4.62, 12.943, 6.931], [13.67, 9.709, 9.077], [8.638, 5.68, 3.907], [7.788, 14.036, 4.004], [12.628, 4.022, 12.833], [11.482, 5.841, 5.703], [1.361, 4.639, 5.184], [11.831, 1.341, 1.056], [12.441, 9.915, 13.605], [12.377, 5.352, 3.182]]}}, "run_times": ["melt and quench on a learned NEP in LAMMPS, and an anneal on PET-MAD-S 1.6, 6 runs (100 atoms): 1,150 to 1,280 s each on 4 vCPUs (AMD EPYC).", "r²SCAN+rVV10 relaxation in VASP, 6 runs (100 atoms): 645 to 2,095 s each on 16 vCPUs (AMD EPYC, Intel Xeon).", "r²SCAN response to a field in VASP, with no result, 3 runs: 89 to 127 s each on 16 vCPUs (AMD EPYC, Intel Xeon).", "r²SCAN+rVV10 elastic constants in VASP, 6 runs (100 atoms): 1,055 to 1,760 s each on 16 vCPUs (AMD EPYC).", "HSE06 levels in VASP, 4 runs (100 atoms): 193 to 261 s each on 16 vCPUs (AMD EPYC, Intel Xeon).", "r²SCAN optical spectrum in VASP, 4 runs (100 atoms): 380 to 667 s each on 16 vCPUs (AMD EPYC, Intel Xeon).", "r²SCAN response to a field in VASP (100 atoms): 1,160 s on 16 vCPUs (Intel Xeon).", "r²SCAN+rVV10 force constants in VASP (100 atoms): 430 s on 16 vCPUs (Intel Xeon)."]}